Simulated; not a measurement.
{"formula": "FrAu", "space_group": "Pm-3m", "property": "refractive index and optical absorption", "method": {"name": "r²SCAN by independent particles, moved to HSE06's gap, without excitons, local fields, phonons or spin–orbit coupling", "program": "dft", "known_error": "In our tests on 54 crystals with direct gaps over 1.2 eV, it missed the refractive index measured below the gap by 3% on average, while Abbe numbers were about a quarter too high, and absorption near the edge was often only half the measured."}, "notes": ["The onsets share the error of HSE06's gap. In our tests on 150 semiconductors to which it gave 1 to 4 eV, HSE06 missed the measured gap by 0.3 eV on average, and was up to about 1 eV too narrow in ionic ones.", "The remaining notes are on the crystal's structure and ground state.", "Nearly all the compounds of Fr from which the hull is built are copies of like elements' compounds, so a missing competing phase is likelier than usual.", "In an intermetallic compound, boride, carbide or silicide of a transition metal, the gap in r²SCAN can be too wide as well as too narrow."], "caution": "Some of these results are doubtful; see the notes after them.", "structure": {"cell": {"a": 4.343}, "sites": [["Fr", "1a", 0, 0, 0], ["Au", "1b", 0.5, 0.5, 0.5]], "relaxed_in": "r²SCAN", "starting_structure": "a guess, made by putting other elements into another crystal's structure, with its cell estimated from like compounds, by learned potentials and a fit to DFT's volumes"}, "values": {"refractive_index_at_long_wavelengths": 2.47, "electronic_permittivity": 6.12, "refractive_index_at_589_nm": 3.0, "abbe_number": null, "onset_of_direct_absorption_at_1_per_μm_eV": 1.84, "onset_above_band_gap_eV": 0.74, "onset_of_direct_absorption_at_10_per_μm_eV": 2.24, "direct_absorption_at_589_nm_per_μm": 6.3, "efficiency_of_an_ideal_solar_cell_0.5_μm_thick_by_direct_absorption_percent": 13.2}, "ground_state": {"method": "r²SCAN", "program": "dft", "energy_above_hull_meV_per_atom": 8, "magnetic_order": "none"}, "notes_on_the_results": {"notes": ["Every transition is moved up by 0.03 eV, which makes the least direct gap 1.84 eV, as in HSE06. The band gap in HSE06 is 1.10 eV, and without phonons nothing is absorbed between the two.", "The transition across r²SCAN's least direct gap, at X, is allowed: its Kane energy 2|p|²/m is 4.41 eV, as a mean over polarisations.", "Up to 9 eV, the mean ε₂, smoothed by 0.1 eV, has peaks of 9.9 at 4.0 eV and 3.3 at 6.7 eV.", "Light of 589 nm lies above the direct gap, so the index there is the real part of a complex one, which we haven't tested and which can change fast with the wavelength. The index doesn't rise from 656 nm to 486, where it is 2.98 and 2.92, so it has no Abbe number.", "Sunlight (AM1.5G) offers 44.2 mA/cm² above the band gap of 1.10 eV, of which a film 500 nm thick on a mirror, with no reflection at its front, absorbs 18.3 by direct transitions. With only the radiative loss of a perfect absorber with that gap, a film's efficiency would be 13.2%. With so indirect a gap a real film also absorbs with a phonon's help, as silicon does, and could be far more efficient.", "Spin–orbit coupling, which is left out, narrows the least direct gap by 0.14 eV, and may move the onsets by as much.", "The remaining notes are on the crystal's structure and ground state.", "The crystal lies 8 meV per atom above another structure of this formula, one built by analogy with a form of CsAu, in space group Cmcm."]}, "run_times": {"this_property": ["HSE06 single point (2 atoms, 256 k-points): 5 s on 16 vCPUs (Intel Xeon).", "r²SCAN single point with independent-particle optics, 2 runs (2 atoms, 256 k-points): 6 s (1 k-point for the optics, 6 empty bands) and 15 s (15 empty bands, k·p interpolation between the k-points) on 4 vCPUs (Intel Xeon).", "Together these used 2.7 vCPU-minutes."]}}